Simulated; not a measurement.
{"formula": "Mn4SnO8", "space_group": "C2/m", "property": "electric field gradients and quadrupole couplings", "method": {"name": "r²SCAN+U (U = 1.7 eV on Mn)", "program": "dft", "known_error": "In our tests on 74 crystals, none a known magnet or with a U, 83 quadrupole couplings lay typically 10% from the measured ones, but small ones can be far off, and in four salts with nearly degenerate d orbitals Fe's Mössbauer splittings were mostly 1.6 to 3 times too large."}, "notes": ["The gradients are for atoms at rest. Vzz is the tensor's principal value of largest size. A coupling is the size of eQVzz/h, for the isotope's tabulated quadrupole moment Q (Stone, IAEA, INDC(NDS)-0833, 2021). A site's number counts its element's sites in the structure's order.", "Spin–orbit coupling is left out, which can move the gradients at and beside Sn. In our tests it moved some heavy elements' by next to nothing, and Bi's in Bi₂Se₃ by over half.", "The gradients are those of the magnetic state, whose order, uneven filling of the orbitals or slight distortion can give a site a gradient or an asymmetry that the structure's symmetry forbids. Where it makes a site's atoms differ, the largest is given. An NQR line leaves out the hyperfine field of that order, which would split it.", "The remaining notes are on the crystal's structure and ground state.", "In our tests on oxides, the gap in r²SCAN with a U missed measured ones by 0.5 eV on average, and was about as often too wide as too narrow.", "r²SCAN+U can choose the wrong magnetic order, or give one to a crystal that really has none."], "caution": "Some of these results are doubtful; see the notes after them.", "structure": {"cell": {"a": 10.165, "b": 5.627, "c": 5.558, "beta": 91.45}, "sites": [["Mn", "4g", 0, 0.2591, 0], ["Mn", "4i", 0.283, 0, 0.443], ["Sn", "2c", 0, 0, 0.5], ["O", "4i", -0.0836, 0, 0.1664], ["O", "4i", 0.5901, 0, 0.84], ["O", "8j", 0.1425, 0.233, 0.3773]], "relaxed_in": "r²SCAN+U (U = 1.7 eV on Mn)", "starting_structure": "a calculated one from the Alexandria database"}, "values": {"sites": {"Mn1": {"Vzz_1e21_V_per_m2": 5.91, "asymmetry": 0.41, "Vzz_axis": "at 89° to its shortest bond (to O)", "isotope": "55Mn", "quadrupole_coupling_size_MHz": 47.2, "highest_NQR_line_MHz": 13.7}, "Mn2": {"Vzz_1e21_V_per_m2": -4.56, "asymmetry": 0.67, "Vzz_axis": "towards a neighbouring O", "isotope": "55Mn", "quadrupole_coupling_size_MHz": 36.4, "highest_NQR_line_MHz": 10.2}, "Sn": {"Vzz_1e21_V_per_m2": 9.87, "asymmetry": 0.7}, "O1": {"Vzz_1e21_V_per_m2": -4.09, "asymmetry": 0.84, "isotope": "17O", "quadrupole_coupling_size_MHz": 2.53, "highest_NQR_line_MHz": 0.688}, "O2": {"Vzz_1e21_V_per_m2": -5.93, "asymmetry": 0.38, "isotope": "17O", "quadrupole_coupling_size_MHz": 3.67, "highest_NQR_line_MHz": 1.07}, "O3": {"Vzz_1e21_V_per_m2": -3.85, "asymmetry": 0.44, "isotope": "17O", "quadrupole_coupling_size_MHz": 2.39, "highest_NQR_line_MHz": 0.691}}}, "ground_state": {"method": "r²SCAN+U", "program": "dft", "energy_above_hull_meV_per_atom": 92, "magnetic_order": "antiferromagnetic"}, "notes_on_the_results": {"notes": ["By Löwdin's projections, Mn1's d orbitals hold 5.05 electrons, and dxy + dx²−y² − (dxz + dyz)/2 − dz² is −0.32, with z along the axis of Vzz; Mn2's d orbitals hold 5.03 electrons, and dxy + dx²−y² − (dxz + dyz)/2 − dz² is −0.39, with z along the axis of Vzz. These counts move charge from anions to cations, so they compare only between sites with like neighbours, and to about 0.03 electron. A positive imbalance makes Vzz more positive, but uneven p orbitals, which aren't counted, often outweigh it.", "Where the asymmetry is near 1, Vzz's sign and axis say little.", "The remaining notes are on the crystal's structure and ground state.", "The crystal's relaxation moved far from the starting structure.", "In its magnetic order, a distortion strains the crystal by up to 0.2%, which is averaged out in the structure that is given.", "The electrons with a U may settle in several states, and this is the lowest that a search found in this cell."]}, "run_times": {"this_property": ["r²SCAN+U single point with electric field gradients (13 atoms, 288 k-points, spin-polarised): 54 s on 16 vCPUs (AMD EPYC).", "r²SCAN+U single point (13 atoms, 288 k-points, spin-polarised): 62 s on 16 vCPUs (AMD EPYC).", "Together these used 31 vCPU-minutes."]}}